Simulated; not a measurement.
{"formula": "LiYF4", "space_group": "I4_1/a", "property": "relaxed structure and ground state", "method": {"name": "revPBE+D3", "program": "dft", "in_general": "The crystal is relaxed with density functional theory in a plane-wave PAW code, using revPBE+D3, with spin. That is revPBE, a GGA functional, with the D3(BJ) correction for dispersion forces. DFT starts from a learned potential's guess (PET-MAD or PET-OMat) where that lies near the starting structure, and from the starting structure too where the guess goes far. A few collinear magnetic orders are tried wherever a moment survives, and the relaxation keeps the starting symmetry unless such an order lowers it. All this is at 0 K, for perfectly ordered crystals, without zero-point energy, spin–orbit coupling or a Hubbard U."}, "values": {"volume_Å3_per_atom": 12.23, "density_g_per_cm3": 3.89, "formation_energy_eV_per_atom": -3.73, "band_gap_eV": 8.17, "least_direct_gap_eV": 8.24, "magnetic_order": "none"}, "structure": {"origin_choice": 2, "cell": {"a": 5.211, "c": 10.811}, "sites": [["Li", "4a", 0, 0.25, 0.125], ["Y", "4b", 0, 0.25, 0.625], ["F", "16f", 0.1655, 0.0306, 0.7941]], "relaxed_in": "revPBE+D3", "starting_structure": "a measured one from the Crystallography Open Database", "before_relaxation": {"space_group": "I4_1/a", "origin_choice": 2, "cell": {"a": 5.164, "c": 10.741}, "sites": [["Li", "4a", 0, 0.25, 0.125], ["Y", "4b", 0, 0.25, 0.625], ["F", "16f", 0.1645, 0.0317, 0.7937]]}}, "measured": ["Measured at an unlisted temperature: a = 5.164 Å and c = 10.741 Å (Garcia and Ryan, Acta Crystallographica C, 1993; COD 2001129). The relaxed volume is 2.5% larger. In the measured cell, the relaxed fractional coordinates put every atom within 0.01 Å of its measured place."], "notes_on_the_results": {"notes": ["Relaxed LiYF₄: space group I4_1/a, 12 atoms in the primitive cell, 12.23 Å³ per atom, 3.89 g/cm³", "Neighbours: Li has 4 F at 1.91 Å [LiF₄ tetrahedron, angles 102 to 125°]. Y has 8 F (4 at 2.26 and 4 at 2.32 Å) [YF₈ triangular dodecahedron]. F has 1 Li at 1.91 Å and 2 Y at 2.26 and 2.32 Å. The shortest Li–Y distance is 3.68 Å, Li–Li 3.75 Å and Y–Y 3.75 Å.", "Formation energy: −3.730 eV per atom, from bcc Li (space group Im-3m), hcp Y (space group P6_3/mmc) and F₂ molecules.", "Magnetism: no moments survive from a start with parallel spins.", "Band gap (revPBE+D3): 8.17 eV, indirect, from the zone-boundary point k = (0, 0, 1) to a point near k = (0.4, 0.21, 0). The least direct gap is 8.24 eV, at a point near k = (0.5, 0.06, 0). Here k is in the reciprocal axes of the conventional cell."]}, "run_times": {"this_calculation": ["revPBE+D3 single point, 2 runs (12 atoms): 4 s (245 k-points) and 5 s (75 k-points, spin-polarised) on 4 vCPUs (AMD EPYC).", "revPBE+D3 relaxation (12 atoms, 75 k-points, 5 steps): 10 s on 4 vCPUs (AMD EPYC).", "revPBE+D3 single point with band energies, 2 runs (12 atoms, 75 k-points): 3 s (bands at 28 k-points) and 6 s (bands at 82 k-points) on 4 vCPUs (AMD EPYC).", "s-dftd3, D3 dispersion energies at several volumes (12 atoms): 1 s on 4 vCPUs (AMD EPYC).", "Together these used 1.9 vCPU-minutes."]}}